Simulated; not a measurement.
{"formula": "CsH2PO4", "space_group": "P2_1/m", "property": "relaxed structure and ground state", "method": {"name": "rev-vdW-DF2", "program": "VASP 6.6.1", "in_general": "The crystal is relaxed with density functional theory in VASP, a plane-wave PAW code, using rev-vdW-DF2, a nonlocal van der Waals functional, with spin. DFT starts from a learned potential's guess (PET-MAD or PET-OMat) where that lies near the starting structure, and from the starting structure too where the guess goes far. A few collinear magnetic orders are tried wherever a moment survives, and the relaxation keeps the starting symmetry unless such an order lowers it. All this is at 0 K, for perfectly ordered crystals, without zero-point energy, spin–orbit coupling or a Hubbard U. VASP gives the energies, forces and stresses, and our own optimiser moves the atoms and the cell, with the stress corrected for the finite cutoff.", "caveats": ["In the real crystal, the H of each of the shortest hydrogen bonds lies in one of two places at random. Here it lies midway between them."]}, "values": {"volume_Å3_per_atom": 14.38, "density_g_per_cm3": 3.32, "formation_energy_eV_per_atom": -1.895, "band_gap_eV": 5.2, "least_direct_gap_eV": 5.32, "magnetic_order": "none"}, "structure": {"cell": {"a": 4.927, "b": 6.263, "c": 7.863, "beta": 108.55}, "sites": [["Cs", "2e", 0.4718, 0.25, 0.7362], ["H", "2a", 0, 0, 0], ["H", "2e", 0.6755, 0.25, 0.3553], ["P", "2e", 0.0279, 0.25, 0.2358], ["O", "2e", 0.3499, 0.25, 0.3223], ["O", "2e", 0.8933, 0.25, 0.3949], ["O", "4f", 0.0874, 0.5459, 0.8775]], "relaxed_in": "rev-vdW-DF2", "starting_structure": "a calculated one from the Materials Project", "before_relaxation": {"space_group": "P2_1/m", "cell": {"a": 4.949, "b": 6.589, "c": 8.039, "beta": 107.82}, "sites": [["Cs", "2e", 0.4494, 0.25, 0.7318], ["H", "2a", 0, 0, 0], ["H", "2e", 0.6723, 0.25, 0.345], ["P", "2e", 0.0316, 0.25, 0.2298], ["O", "2e", 0.3501, 0.25, 0.318], ["O", "2e", 0.8885, 0.25, 0.3828], ["O", "4f", 0.0796, 0.5555, 0.8802]]}}, "measured": ["Measured at an unlisted temperature, in space group P2_1: a = 4.883 Å, b = 6.372 Å, c = 7.906 Å and β = 107.73° (Itoh et al., Journal of the Physical Society of Japan 52, 2626, 1983; COD 1535907). That crystal had deuterium in place of hydrogen. The relaxed volume is 1.8% smaller. The relaxed crystal is more symmetric than the measured one: its cell's shape differs by strains of up to 1.6%, and its atoms are displaced by up to 0.21 Å."], "notes_on_the_results": {"notes": ["Relaxed CsH₂PO₄: space group P2_1/m, 16 atoms in the primitive cell, 14.38 Å³ per atom, 3.32 g/cm³", "Neighbours: Cs has 13 O at 3.10 to 3.88 Å. H1 has 2 O at 1.21 Å (180° apart). H2 has 1 O at 1.02 Å, and faces 1 O at 1.54 Å (O–H···O 172°). P has 4 O (1 at 1.51, 2 at 1.56 and 1 at 1.59 Å). O1 has 1 P at 1.51 Å and 3 Cs (1 at 3.12 and 2 at 3.32 Å). O2 has 1 H at 1.02 Å, 1 P at 1.59 Å and 4 Cs (1 at 3.23, 2 at 3.59 and 1 at 3.88 Å). O3 has 1 H at 1.21 Å, 1 P at 1.56 Å and 3 Cs (1 at 3.10, 1 at 3.37 and 1 at 3.42 Å). The shortest Cs–P distance is 3.85 Å.", "Formation energy: −1.895 eV per atom, from bcc Cs (space group Im-3m), H₂ molecules, black P (space group Cmce; measured enthalpies start from red P or else from white P, which lies higher) and O₂ molecules.", "Magnetism: no moments survive from a start with parallel spins.", "Band gap (rev-vdW-DF2): 5.20 eV, indirect, from the zone-boundary point k = (0.5, 0, 0) to Γ. The least direct gap is 5.32 eV, at Γ. Here k is in the reciprocal axes of the conventional cell."]}, "run_times": {"this_calculation": ["The learned potential PET-MAD, first guess at the structure, which DFT may not use (16 atoms): 13 s on 4 vCPUs (Intel Xeon).", "VASP, rev-vdW-DF2 single point, 2 runs (16 atoms): 43 s (24 k-points, spin-polarised, light settings) and 55 s (90 k-points) on 32 vCPUs (Intel Xeon).", "The learned potential PET-OMat, finite-difference Hessian to precondition DFT's relaxation (16 atoms): 11 s on 4 vCPUs (Intel Xeon).", "VASP, rev-vdW-DF2 relaxation (16 atoms, 24 k-points, 3 steps): 75 s on 32 vCPUs (Intel Xeon).", "VASP, rev-vdW-DF2 single point with band energies (16 atoms, 54 k-points, bands at 130 k-points): 1.9 min on 32 vCPUs (Intel Xeon).", "Together these used 2.6 vCPU-hours."]}}